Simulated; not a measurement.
{"film": "Ru", "face": "Ru(0001)", "precursor": "Ru(dmpd)2", "co_reactants": ["NH3"], "abbreviations": {"dmpd": "2,4-dimethylpentadienyl, C7H11", "Hdmpd": "2,4-dimethyl-1,3-pentadiene, C7H12"}, "about": "A calculated cycle of thermal atomic layer deposition (ALD), in growth on one face of the film itself, so it says nothing of nucleation on another material. Its values are calculated, and use a measurement only where they say so. The precursor and the process may never have been tried, and volatility wasn't calculated. * marks an adsorbed species, (g) a gas and (s) a solid. Formulas show which atoms are joined, and no multiple bonds.", "caveat": "In rev-vdW-DF2's tests of this slab with Cl, CO and an adatom, a finer k-mesh than the energies' moved an energy of adsorption by up to 0.01 eV (0.5%), a wider cell (where the site was the same) by 0.01 eV (0.6%), and more held layers by 0.07 eV (3.3%), where the percentages are of those energies' mean size.", "series": ["Thermal ALD on Ru(0001) with NH3, in which the metal's precursor changes", "Thermal ALD on Ru(0001) from Ru(dmpd)2, in which the co-reactant changes", "Thermal ALD from Ru(dmpd)2 and NH3, in which the film or its face changes"], "conditions": "Ru(dmpd)2 at 10 Pa for 2 s, then NH3 at 100 Pa for 10 s, each followed by 5 s in vacuum.", "method": {"slab": "The slab was cut from the crystal at rev-vdW-DF2's lattice (a = 2.711, c = 4.276 Å), and is 6.4 Å thick, with its lowest 50% of atoms held.", "dft": "Plane-wave PAW DFT in our DFT code. Each adsorbed fragment and each step was calculated alone on a slab about 11 to 14 Å wide. Learned potentials proposed poses and paths, and rev-vdW-DF2 gave the structures and the adsorbates' harmonic vibrations. r²SCAN+rVV10, optB88-vdW and RPBE are single points on those. optB88-vdW is close kin to rev-vdW-DF2, so their agreement shows little. RPBE has no dispersion, and can leave a molecule unbound on those structures, which acts as a false barrier to its landing, so its kinetics means little for bulky precursors.", "network": "The steps were listed by rule: the loss of each ligand, the scissions of small fragments, chosen transfers of H and of ligands, and the ways to volatile products. A step outside that list may be faster. A metal complex or silane that any of our cycles doses is taken only in the pose in which it lands, even where a step makes it on the face. Some have a form that is lower by 0.2 to about 2 eV, so such a step can be far too slow. A larger ligand breaks down only by the one or two routes that a rough search with the learned potential PET-MAD found easiest, and takes H in one order. That choice matters: for one Ru precursor, adding other cycles' carbon fragments cut the growth 7 to 600 times, and the precursor's own deposition thousands of times.", "rates": "Harmonic transition-state theory, on the adsorbates' own modes less a saddle's lowest, with those under 50 cm⁻¹ raised to that, and ideal gases with their full entropy. There's no tunnelling, and equivalent paths count once. Diffusion and a molecule's landing in its adsorbed state are assumed to have no barrier. An atom joins or leaves a solid, with no barrier, as a bare adatom. On a flat face a lone one usually lies well above the solid, so the last ligand may leave more easily at a real step or island. A metal atom can also do so with one of the face's O, as at a kink, and in a further run with one halogen. Either can give etching, which may or may not be real. Where DFT's layers of a compound film's own elements, or of Al or Zn, gather into islands, atoms also pass straight between those and the solids, which can speed etching as well as growth, though a step's values are a lone adatom's. Other atoms first have to leave theirs.", "simulation": "Our own mean-field rate equations, with 15 sites a nm² and nothing fitted to measurements, ran from the clean face for up to 100 cycles. Residues can go on building up for thousands, so even a growth that isn't marked as still changing may later fall, or stop. By-products never return, one with a metal, Si or B but no C or H leaves no faster than its vapour pressure in that functional allows (where it isn't also a reactant, and the calculated solids and 100 Pa of O2 can make it up; RPBE's is often many powers of ten above the others', and can give false etching), and the face keeps its structure. In a cycle, residues stay on top and block the face, and a solid that their chemical potentials favour is only noted. The precursor was also run by itself, on the steps that all its cycles on this face share, and once more with its metal's carbides, nitrides, oxides and phosphides free to grow and one atomic layer of the film within reach. Any carbon of its own can also become graphite, with no barrier, in a third such run, and in no other. In those three its own O, and its N except on a nitride, are crowded as its other fragments are. No other solid has a surface of its own, so the model can miss the growth of an oxide that ends a real window. The cycles ended sooner only where they repeated exactly, or were very slow to integrate. Any others are marked as still changing if their deposit varied by over 5% plus 0.005 atoms a nm² in the last 30, unless they swing. A swing's mean can depend on the time steps. Bare foreign adatoms that are under 1e-20 a site name no solid, unless the face also holds islands of them, or bare carbon chains.", "crowding": "A fragment's binding weakens as in DFT's layers of it, or of one with the same two or more atoms other than H, and steeply beyond the densest, which a small cell can make too sharp for a large ligand. Any other, and NH3, is raised by the layer's spreading pressure times its van der Waals footprint, and if it's volatile by at most its binding. Any attraction in DFT's layers is left out, unless single atoms gather into islands. A gas with a calculated vapour pressure counts as volatile above 1e-4 Pa, a sharp switch that can itself start or stop the growth. Only this cycle's own layers lend their curves, so another cycle on this face may crowd the same fragment differently. A molecule that may lie on top of the layer takes almost no room, so one that evaporates slowly can pile up past a layer. A metal complex's saddle is raised as its reactants are, and any other by the mean of its two sides. There are no hydrogen bonds between unlike species, so NH3 and H2O are hindered too much. In 5678 of our rev-vdW-DF2 calculations of a fragment or a saddle in a layer of another, made after this rule was chosen, the mean rise was 0.52 eV, and 0.80 eV by this rule, whose mean error was 0.50 eV (77% of the rises' mean size). 40% of those layers were of O, CO, Cl or F, and 75% on pure metals. A full layer can jam, since a step's products need their whole size in it, which can give a false lack of growth. Growth can be very sensitive to those sizes: making one residue 7% smaller cut one cycle's a hundredfold, and giving fragments that differ only in H their own sizes, in place of one, moved some onsets by over 200 K, in several functionals alike. The model also assumes that H crowds only H, that bare metal atoms crowd only each other, that a co-reactant's own O, N, halogen, Si, B, Al or Zn species crowd only each other (but for O beside a halide or oxide precursor), and that all the rest crowd each other. In DFT's layers those groups do crowd each other. The assumption stands in for a real layer's defects and for reactions on top of it, so the groups' amounts can add up to more than a real face holds. One further run has a single group. Where a layer was calculated in two cells, and its lone fragment binds more strongly in the wider one than in the narrower, that gain is left out, as is any smaller repulsion."}, "checks_against_measurements": ["This model missed our pass mark against published processes (70% of each outcome right, and temperatures within 50 K, better than guessing their median and 75% in order). So did an earlier version, whose cases guided its changes. It ran at its own doses, on flat faces, and is fitted to no case, but wasn't built blind to any. Growth counted, self-limited or not, at any temperature that the paper tried, unless one foreign solid stayed favoured. The figures are rev-vdW-DF2's. Its new cases are too few for a pass. Of 6 processes that grew the metal, it grew it in 3, but all of those are just old cases with one more dose. In 6 that grew an oxide or a nitride, it grew no metal, but nothing else either. For 7 precursors, its temperatures of decomposition were a mean 219 K from the published ones (42% of the absolute temperature; +162 K with its sign), or 120 K (23%; +40 K) if their carbon can become graphite, against 85 K for guessing their median. Many of the published ones are only upper bounds, and one is disputed. On the old cases, which are no test of the changes, it grew the metal in 19 of the 24 that did (RPBE in 4, and rev-vdW-DF2 in 2 if every adsorbate crowds every other), and wrongly in 3 of the 11 that didn't. It was off by 78 K (16%; +58 K) in 18 lowest reported temperatures of growth, against 47 K for guessing, and by 267 K (50%; +255 K) in 8 of decomposition, or 126 K (24%; +37 K) with graphite, against 86 K. Temperatures outside 50 to 650 °C count as those ends, and without graphite 9 of the 15 precursors didn't decompose below 650 °C. Most of the processes that grew the metal burn the ligands of Ru, Rh or Ir, and none confirms the model's growth from a chloride, or of a silicide or an aluminide.", "Against the tabulated enthalpies of 26 whole reactions of 12 precursors (halides, carbonyls and RuO₄), for each molecule of precursor, the mean absolute error was 1.57 eV (47% of the mean size) in rev-vdW-DF2, 1.59 (47%) in r²SCAN+rVV10, 1.94 (57%) in optB88-vdW and 1.76 (52%) in RPBE. Every one was too far uphill in every method, so the methods' spread doesn't show this error. VASP repeated three of them in all but RPBE, and was a further 0.05 to 0.36 eV uphill (2% to 13% of the error). In rev-vdW-DF2, 93 differences between them of over 0.3 eV (5.1 on average) were 15% off, and 95% had the right sign. So rev-vdW-DF2 missed our pass mark (0.5 eV and 15%). For 3 that burn two precursors' ligands, the mean absolute error was 5.53 eV (8.9% of the mean size) in rev-vdW-DF2, 4.46 (7.1%) in r²SCAN+rVV10, 5.67 (9.1%) in optB88-vdW and 4.88 (7.8%) in RPBE. So rev-vdW-DF2 missed our pass mark (the same).", "Against 15 barriers of small molecules on Ru, Rh, Ir and NiAl, derived from measurements (three are those of functionals that match molecular beams, one of them RPBE), the mean absolute error was 0.41 eV (46% of the mean size) in rev-vdW-DF2, 0.50 (55%) in r²SCAN+rVV10, 0.35 (39%) in optB88-vdW and 0.16 (18%) in RPBE. On average rev-vdW-DF2 put the 7 from the gas 0.56 eV (77%) too low, the 5 splittings on the surface 0.29 eV (31%) too low and the 3 recombinations 0.28 eV (22%) too high. In rev-vdW-DF2, 29 differences between them of over 0.2 eV (0.87 on average) were 58% off, and 86% had the right sign. So rev-vdW-DF2 missed our pass mark (0.2 eV and 25%, with differences under 50% off and 85% right in sign). RPBE met it. Trends between faces are barely tested. No measured case had a halogen, a precursor or a large ligand, or was on Mo or a silicide.", "Against 9 binding energies of H, O and small molecules on Ru, Rh and Ir, derived from measurements, the mean absolute error was 0.33 eV (29% of the mean size) in rev-vdW-DF2, 0.49 (43%) in r²SCAN+rVV10, 0.33 (29%) in optB88-vdW and 0.29 (25%) in RPBE. In rev-vdW-DF2, all of them were too strong. RPBE's error is mostly that of NH₃ and two alkanes, which it binds too weakly or not at all. In rev-vdW-DF2, 7 differences between them of over 0.2 eV (0.61 on average) were 25% off, and 100% had the right sign. So rev-vdW-DF2 missed our pass mark (0.2 eV and 25%, with differences under 50% off and 85% right in sign). Trends between faces are barely tested. No measured case had a halogen, a precursor or a large ligand, or was on Mo or a compound."], "this_network": {"fragments": 58, "steps": {"with a saddle": 78, "with an estimated top": 2}, "layers": 12}, "how_steps_are_given": "Each functional's list is the reaction energy and the barrier (electronic, in eV), and log10 of the rate constant per second at 200, 300 and 400 °C. All are for the bare face, and count from reactants that lie apart, so crowding changes them. A rate is the constant times each reactant's coverage, and a landing's is for one site at its dose's pressure. The bonds and the prefactor are rev-vdW-DF2's, and the prefactor goes with the electronic barrier at 300 °C. The lists of fastest steps rank only scissions, chosen transfers and desorption, and not additions or most other reverse steps, which may be faster.", "cycle": {"simulation": "rev-vdW-DF2's at 400 °C", "outcome": "self-limited growth", "its last cycle's balance for each Ru atom, to two figures, without traces but with side reactions, which an endless supply of gas can make huge": "Ru(dmpd)2(g) + 15 NH3(g) → Ru(s) + 0.087 C2H2(g) + 14 HCN(g) + 26 H2(g) + 0.39 N2(g)", "route": "One closed route along that cycle's net flows, for one unit of Ru. Others run beside it, so its net reaction needn't be the balance.", "net": {"reaction": "Ru(dmpd)2(g) + 14 NH3(g) → Ru(s) + 14 HCN(g) + 25 H2(g)", "electronic energy, and free energy at 200, 300 and 400 °C with each gas at 1 bar, in eV": {"rev-vdW-DF2": [30.91, 9.79, 6.58, 3.31], "r²SCAN+rVV10": [34.57, 13.46, 10.24, 6.97], "optB88-vdW": [29.41, 8.29, 5.08, 1.81], "RPBE": [28.58, 7.46, 4.25, 0.97]}, "agreement": "The functionals agree on the sign at 300 °C, where they differ by up to 5.99 eV, or 92% of its mean size.", "by_other_methods": {"about": "Enthalpy at 298 K, partly from measurement. The gases and the solid's free atoms are in each method, in Gaussians, with rev-vdW-DF2's vibrations. The atoms condense by their elements' measured enthalpies of sublimation (CRC Handbook, 2000), and a compound forms from its elements in rev-vdW-DF2. It has no spin–orbit coupling, whose lowering of a heavy atom would put deposition further downhill. No rate or simulation uses it. Against the tabulated enthalpies of 12 reductions of gaseous halides and oxides by H₂, the mean absolute error was 0.46 eV (20% of the mean size) in ωB97M-V, 0.55 (23%) in ωB97M(2) and 0.35 (15%) in CCSD(T). So ωB97M-V missed our pass mark (0.5 eV and 15%). On the 26 reactions by which the slabs' methods were checked, the mean absolute error was 0.72 eV (21% of the mean size) in ωB97M-V, 0.85 (25%) in ωB97M(2) and 0.32 (9.4%) in CCSD(T). On the 3 that burn ligands, the mean absolute error was 1.68 eV (2.7% of the mean size) in ωB97M-V, 1.68 (2.7%) in ωB97M(2) and 0.32 (2.1%) in CCSD(T) (on the 1 that gave a value). No scored case had Rh or Ir.", "enthalpy_at_25_°C_eV": {"CCSD(T)": 24.31, "ωB97M-V": 25.85, "ωB97M(2)": 25.44}}}, "doses": [{"dose": "Ru(dmpd)2", "sum": "Ru(dmpd)2(g) + 6 N* → Ru(s) + 6 HCN(g) + 8 H2(g) + 4 C2*", "steps": [{"step": "Ru(dmpd)2(g) → Ru(dmpd)2*", "rev-vdW-DF2": [-1.45, 0.0, 3.7, 3.6, 3.6], "r²SCAN+rVV10": [-1.95, 0.0, 3.7, 3.6, 3.6], "optB88-vdW": [-1.42, 0.0, 3.7, 3.6, 3.6], "RPBE": [0.96, 0.96, -10.4, -8.7, -7.5]}, {"step": "Ru(dmpd)2* → Ru(CH3C(CH)CHC(CH2)CH3)(dmpd)* + H*", "rev-vdW-DF2": [-3.03, 0.23, 12.1, 12.3, 12.5], "r²SCAN+rVV10": [-3.22, 0.25, 11.9, 12.1, 12.3], "optB88-vdW": [-2.74, 0.29, 11.5, 11.8, 12.0], "RPBE": [-1.81, 0.35, 10.8, 11.2, 11.6], "bonds_at_the_saddle": "C–H 1.54 Å", "log10_prefactor": 14.3}, {"step": "Ru(CH3C(CH)CHC(CH2)CH3)(dmpd)* → Ru(dmpd)* + CH3C(CH)CHC(CH2)CH3*", "rev-vdW-DF2": [-0.43, 0.51, 8.1, 9.1, 9.9], "r²SCAN+rVV10": [-0.57, 0.46, 8.6, 9.5, 10.2], "optB88-vdW": [-0.37, 0.45, 8.7, 9.7, 10.3], "RPBE": [-0.68, 0.3, 10.3, 11.0, 11.4], "bonds_at_the_saddle": "Ru–C 2.62 Å", "log10_prefactor": 13.6}, {"step": "Ru(dmpd)* → Ru(CH3C(CH)CHC(CH2)CH3)* + H*", "rev-vdW-DF2": [-0.36, 0.4, 10.2, 10.7, 11.1], "r²SCAN+rVV10": [-0.34, 0.42, 10.0, 10.6, 11.0], "optB88-vdW": [-0.3, 0.48, 9.3, 10.0, 10.5], "RPBE": [-0.18, 0.68, 7.2, 8.3, 9.0], "bonds_at_the_saddle": "C–H 1.57 Å", "log10_prefactor": 14.2}, {"step": "Ru(CH3C(CH)CHC(CH2)CH3)* → Ru* + CH3C(CH)CHC(CH2)CH3*", "rev-vdW-DF2": [-0.43, 0.49, 7.2, 8.1, 8.7], "r²SCAN+rVV10": [-0.49, 0.53, 6.8, 7.7, 8.4], "optB88-vdW": [-0.3, 0.52, 6.9, 7.8, 8.5], "RPBE": [-0.19, 0.71, 4.9, 6.1, 7.1], "bonds_at_the_saddle": "Ru–C 3.18 Å", "log10_prefactor": 12.4}, {"step": "CH3C(CH)CHC(CH2)CH3* → CH3C(C)CHC(CH2)CH3* + H*", "times": "2", "rev-vdW-DF2": [-0.42, 0.18, 12.1, 12.3, 12.5], "r²SCAN+rVV10": [-0.47, 0.18, 12.1, 12.4, 12.5], "optB88-vdW": [-0.4, 0.21, 11.8, 12.1, 12.3], "RPBE": [-0.41, 0.2, 11.9, 12.2, 12.4], "bonds_at_the_saddle": "C–H 1.56 Å", "log10_prefactor": 13.9}, {"step": "CH3C(C)CHC(CH2)CH3* → CH3C(C)CHC(CH)CH3* + H*", "times": "2", "rev-vdW-DF2": [-0.51, 0.31, 10.9, 11.3, 11.6], "r²SCAN+rVV10": [-0.6, 0.26, 11.5, 11.8, 12.0], "optB88-vdW": [-0.42, 0.4, 10.0, 10.6, 11.0], "RPBE": [-0.48, 0.34, 10.6, 11.1, 11.4], "bonds_at_the_saddle": "C–H 1.48 Å", "log10_prefactor": 14.0}, {"step": "CH3C(C)CHC(CH)CH3* → CH3C(C)CHC(C)CH3* + H*", "times": "2", "rev-vdW-DF2": [-0.4, 0.16, 12.3, 12.5, 12.6], "r²SCAN+rVV10": [-0.44, 0.16, 12.4, 12.6, 12.7], "optB88-vdW": [-0.39, 0.19, 12.1, 12.3, 12.5], "RPBE": [-0.4, 0.17, 12.2, 12.4, 12.6], "bonds_at_the_saddle": "C–H 1.56 Å", "log10_prefactor": 13.9}, {"step": "CH3C(C)CHC(C)CH3* → CH3C(C)CH* + CH3CC*", "times": "2", "rev-vdW-DF2": [0.49, 1.47, -1.6, 1.1, 2.9], "r²SCAN+rVV10": [0.43, 1.51, -2.0, 0.7, 2.6], "optB88-vdW": [0.57, 1.55, -2.4, 0.4, 2.4], "RPBE": [0.4, 1.47, -1.5, 1.1, 2.9], "bonds_at_the_saddle": "C–C 2.09 Å", "log10_prefactor": 14.0}, {"step": "CH3C(C)CH* → CH3C(C)C* + H*", "times": "2", "rev-vdW-DF2": [0.07, 0.63, 7.6, 8.6, 9.3], "r²SCAN+rVV10": [0.05, 0.65, 7.5, 8.5, 9.2], "optB88-vdW": [0.16, 0.71, 6.8, 7.9, 8.7], "RPBE": [0.14, 0.7, 6.9, 8.0, 8.7], "bonds_at_the_saddle": "C–H 1.66 Å", "log10_prefactor": 14.2}, {"step": "CH3C(C)C* → CH3CC* + C*", "times": "2", "rev-vdW-DF2": [-0.26, 0.82, 5.0, 6.5, 7.6], "r²SCAN+rVV10": [-0.4, 0.82, 5.1, 6.6, 7.6], "optB88-vdW": [-0.23, 0.82, 5.0, 6.5, 7.6], "RPBE": [-0.21, 0.84, 4.9, 6.4, 7.5], "bonds_at_the_saddle": "C–C 2.05 Å", "log10_prefactor": 13.8}, {"step": "CH3CC* → CH3C* + C*", "times": "4", "rev-vdW-DF2": [-0.33, 0.95, 3.1, 4.8, 6.0], "r²SCAN+rVV10": [-0.43, 0.98, 2.9, 4.6, 5.9], "optB88-vdW": [-0.35, 0.95, 3.2, 4.9, 6.1], "RPBE": [-0.28, 0.96, 3.0, 4.7, 5.9], "bonds_at_the_saddle": "C–C 2.07 Å", "log10_prefactor": 13.2}, {"step": "CH3C* → CH2C* + H*", "times": "4", "rev-vdW-DF2": [-0.1, 0.47, 8.3, 8.9, 9.4], "r²SCAN+rVV10": [-0.18, 0.42, 8.8, 9.3, 9.8], "optB88-vdW": [-0.01, 0.56, 7.3, 8.1, 8.7], "RPBE": [0.08, 0.64, 6.5, 7.5, 8.2], "bonds_at_the_saddle": "C–H 1.61 Å", "log10_prefactor": 13.1}, {"step": "CH2C* → CHC* + H*", "times": "4", "rev-vdW-DF2": [-0.1, 0.81, 6.2, 7.5, 8.4], "r²SCAN+rVV10": [-0.18, 0.77, 6.6, 7.8, 8.7], "optB88-vdW": [0.03, 0.94, 4.8, 6.3, 7.4], "RPBE": [0.05, 0.93, 4.9, 6.4, 7.4], "bonds_at_the_saddle": "C–H 1.48 Å", "log10_prefactor": 14.6}, {"step": "CHC* → C2* + H*", "times": "4", "rev-vdW-DF2": [0.48, 1.31, 0.7, 2.9, 4.5], "r²SCAN+rVV10": [0.42, 1.31, 0.7, 2.9, 4.5], "optB88-vdW": [0.52, 1.35, 0.3, 2.6, 4.2], "RPBE": [0.55, 1.37, 0.0, 2.4, 4.0], "bonds_at_the_saddle": "C–H 1.60 Å", "log10_prefactor": 14.4}, {"step": "C* + N* → CN*", "times": "6", "rev-vdW-DF2": [0.95, 2.32, -10.8, -6.6, -3.6], "r²SCAN+rVV10": [1.06, 2.52, -13.0, -8.4, -5.1], "optB88-vdW": [0.9, 2.32, -10.9, -6.6, -3.6], "RPBE": [0.79, 2.24, -10.0, -5.8, -2.9], "bonds_at_the_saddle": "C–N 1.90 Å", "log10_prefactor": 13.8}, {"step": "CN* + H* → HCN*", "times": "6", "rev-vdW-DF2": [0.1, 0.85, 4.3, 5.9, 7.0], "r²SCAN+rVV10": [0.2, 0.9, 3.7, 5.4, 6.6], "optB88-vdW": [0.11, 0.86, 4.2, 5.8, 6.9], "RPBE": [0.16, 0.84, 4.4, 6.0, 7.1], "bonds_at_the_saddle": "C–H 1.47 Å", "log10_prefactor": 13.4}, {"step": "HCN* → HCN(g)", "times": "6", "rev-vdW-DF2": [2.05, 2.05, -4.6, -0.9, 1.7], "r²SCAN+rVV10": [2.3, 2.3, -7.3, -3.1, -0.2], "optB88-vdW": [1.86, 1.86, -2.7, 0.7, 3.1], "RPBE": [1.21, 1.21, 4.3, 6.4, 8.0], "log10_prefactor": 17.1}, {"step": "2 H* → H2*, with no saddle by assumption", "times": "8", "note": "Many starts of H2* fell apart as they relaxed on the learned potential PET-MAD, so the simulation lets it split and rejoin with no saddle, beside any path that has one. DFT didn't test that.", "reaction_energy_eV": {"rev-vdW-DF2": 0.71, "r²SCAN+rVV10": 0.77, "optB88-vdW": 0.67, "RPBE": 0.66}}, {"step": "H2* → H2(g)", "times": "8", "rev-vdW-DF2": [0.52, 0.52, 9.1, 9.9, 10.5], "r²SCAN+rVV10": [0.69, 0.69, 7.3, 8.5, 9.3], "optB88-vdW": [0.44, 0.44, 9.9, 10.6, 11.1], "RPBE": [0.28, 0.28, 11.6, 12.0, 12.3], "log10_prefactor": 14.5}, {"step": "Ru* → Ru(s)", "reaction_energy_eV": {"rev-vdW-DF2": -1.34, "r²SCAN+rVV10": -1.37, "optB88-vdW": -1.26, "RPBE": -1.24}}]}, {"dose": "NH3", "sum": "14 NH3(g) + 4 C2* → 8 HCN(g) + 17 H2(g) + 6 N*", "steps": [{"step": "NH3(g) → NH3*", "times": "14", "rev-vdW-DF2": [-1.19, 0.0, 5.3, 5.2, 5.2], "r²SCAN+rVV10": [-1.3, 0.0, 5.3, 5.2, 5.2], "optB88-vdW": [-1.17, 0.0, 5.3, 5.2, 5.2], "RPBE": [-0.64, 0.0, 5.3, 5.2, 5.2]}, {"step": "NH3* + N* → NH2* + NH*", "times": "14", "rev-vdW-DF2": [0.0, 1.21, 0.8, 2.8, 4.2], "r²SCAN+rVV10": [0.01, 1.29, 0.1, 2.2, 3.6], "optB88-vdW": [0.01, 1.22, 0.8, 2.8, 4.2], "RPBE": [0.14, 1.29, 0.0, 2.1, 3.6], "bonds_at_the_saddle": "N–H 1.17 Å, N–H 1.58 Å", "log10_prefactor": 13.5}, {"step": "NH2* → NH* + H*", "times": "14", "rev-vdW-DF2": [-0.68, 0.69, 7.2, 8.2, 9.0], "r²SCAN+rVV10": [-0.77, 0.69, 7.2, 8.2, 9.0], "optB88-vdW": [-0.62, 0.75, 6.6, 7.7, 8.5], "RPBE": [-0.55, 0.79, 6.1, 7.3, 8.2], "bonds_at_the_saddle": "N–H 1.36 Å", "log10_prefactor": 14.3}, {"step": "NH* → H* + N*", "times": "28", "rev-vdW-DF2": [-0.18, 1.07, 3.3, 5.1, 6.3], "r²SCAN+rVV10": [-0.25, 1.1, 3.0, 4.8, 6.1], "optB88-vdW": [-0.13, 1.12, 2.9, 4.7, 6.0], "RPBE": [-0.15, 1.09, 3.2, 5.0, 6.2], "bonds_at_the_saddle": "N–H 1.44 Å", "log10_prefactor": 14.5}, {"step": "C2* + H* → CHC*", "times": "4", "rev-vdW-DF2": [-0.48, 0.82, 4.7, 6.3, 7.4], "r²SCAN+rVV10": [-0.42, 0.89, 4.1, 5.7, 6.9], "optB88-vdW": [-0.52, 0.83, 4.7, 6.3, 7.3], "RPBE": [-0.55, 0.82, 4.8, 6.3, 7.4], "bonds_at_the_saddle": "C–H 1.60 Å", "log10_prefactor": 13.5}, {"step": "CHC* → CH* + C*", "times": "4", "rev-vdW-DF2": [-0.3, 1.04, 2.1, 3.9, 5.3], "r²SCAN+rVV10": [-0.41, 1.07, 1.8, 3.7, 5.1], "optB88-vdW": [-0.32, 1.03, 2.2, 4.0, 5.4], "RPBE": [-0.26, 1.05, 2.0, 3.9, 5.2], "bonds_at_the_saddle": "C–C 2.12 Å", "log10_prefactor": 13.1}, {"step": "CH* → C* + H*", "times": "4", "rev-vdW-DF2": [0.05, 0.84, 5.2, 6.6, 7.6], "r²SCAN+rVV10": [-0.04, 0.82, 5.4, 6.8, 7.8], "optB88-vdW": [0.11, 0.9, 4.6, 6.1, 7.2], "RPBE": [0.12, 0.9, 4.7, 6.2, 7.2], "bonds_at_the_saddle": "C–H 1.62 Å", "log10_prefactor": 14.1}, {"step": "C* + N* → CN*", "times": "8", "values": "as above"}, {"step": "CN* + H* → HCN*", "times": "8", "values": "as above"}, {"step": "HCN* → HCN(g)", "times": "8", "values": "as above"}, {"step": "2 H* → H2*, with no saddle by assumption", "times": "17", "values": "as above"}, {"step": "H2* → H2(g)", "times": "17", "values": "as above"}]}]}, "competing_reactions": {"fastest_steps_of_each_reactant_and_ligand": {"Ru(dmpd)2*": [{"step": "Ru(dmpd)2* → Ru(CH3C(CH)CHC(CH2)CH3)(dmpd)* + H*", "values": "as above"}, {"step": "Ru(dmpd)2* → Ru(dmpd)* + dmpd*", "note": "Its top isn't a converged saddle, but is held where a learned potential's was.", "rev-vdW-DF2": [-3.02, 0.3, 9.8, 10.3, 10.5], "r²SCAN+rVV10": [-3.33, 0.32, 9.7, 10.1, 10.4], "optB88-vdW": [-2.71, 0.31, 9.7, 10.1, 10.4], "RPBE": [-2.06, 0.36, 9.2, 9.7, 10.1], "log10_prefactor": 12.9}, {"step": "Ru(dmpd)2* + H* → Ru(dmpd)* + Hdmpd*", "note": "Its top isn't a converged saddle, but is held where a learned potential's was.", "rev-vdW-DF2": [-2.46, 6.2, 7.2, 7.9], "r²SCAN+rVV10": [-2.69, 0.62, 5.9, 6.9, 7.7], "optB88-vdW": [-2.31, 0.61, 6.0, 7.1, 7.8], "RPBE": [-1.69, 0.66, 5.4, 6.6, 7.4], "log10_prefactor": 12.4}, {"step": "Ru(dmpd)2* → Ru(dmpd)2(g)", "rev-vdW-DF2": [1.45, 1.45, 1.4, 4.2, 6.2], "r²SCAN+rVV10": [1.95, 1.95, -3.9, -0.2, 2.4], "optB88-vdW": [1.42, 1.42, 1.8, 4.5, 6.4], "RPBE": [-0.96, 0.0, 13.0, 13.1, 13.1], "log10_prefactor": 17.0}], "NH3*": [{"step": "NH3* → NH3(g)", "rev-vdW-DF2": [1.19, 1.19, 3.7, 5.6, 7.0], "r²SCAN+rVV10": [1.3, 1.3, 2.4, 4.6, 6.1], "optB88-vdW": [1.17, 1.17, 3.9, 5.8, 7.2], "RPBE": [0.64, 0.64, 9.5, 10.4, 11.1], "log10_prefactor": 16.1}, {"step": "NH3* → NH2* + H*", "rev-vdW-DF2": [-0.18, 1.21, 1.0, 3.0, 4.4], "r²SCAN+rVV10": [-0.24, 1.24, 0.7, 2.8, 4.2], "optB88-vdW": [-0.12, 1.27, 0.4, 2.5, 3.9], "RPBE": [-0.01, 1.36, -0.6, 1.7, 3.2], "bonds_at_the_saddle": "N–H 1.42 Å", "log10_prefactor": 13.7}, {"step": "NH3* + N* → NH2* + NH*", "values": "as above"}], "dmpd*": [{"step": "dmpd* → CH3C(CH)CHC(CH2)CH3* + H*", "rev-vdW-DF2": [-0.44, 0.32, 10.8, 11.2, 11.5], "r²SCAN+rVV10": [-0.46, 0.3, 11.1, 11.5, 11.7], "optB88-vdW": [-0.41, 0.39, 10.1, 10.6, 11.0], "RPBE": [-0.43, 0.35, 10.5, 11.0, 11.3], "bonds_at_the_saddle": "C–H 1.56 Å", "log10_prefactor": 14.1}]}, "the_precursor_alone": {"about": "One dose and purge of the precursor on the clean face at 400 °C, in rev-vdW-DF2's simulation.", "gases_given_off_less_taken_up_per_nm2": {"H2(g)": 9.4, "Ru(dmpd)2(g)": -1.1, "C2H2(g)": 0.33}, "left_on_each_nm2": {"C2*": 4.6, "CH3C(C)C*": 0.98, "CHC*": 0.29, "CH*": 0.24}, "one_of_its_routes": "Ru(dmpd)2(g) → Ru(s) + 2 CH3C(C)C* + 8 H2(g) + 3 C2*", "steps": [{"step": "Ru(dmpd)2(g) → Ru(dmpd)2*", "values": "as above"}, {"step": "Ru(dmpd)2* → Ru(CH3C(CH)CHC(CH2)CH3)(dmpd)* + H*", "values": "as above"}, {"step": "Ru(CH3C(CH)CHC(CH2)CH3)(dmpd)* → Ru(dmpd)* + CH3C(CH)CHC(CH2)CH3*", "values": "as above"}, {"step": "Ru(dmpd)* → Ru(CH3C(CH)CHC(CH2)CH3)* + H*", "values": "as above"}, {"step": "Ru(CH3C(CH)CHC(CH2)CH3)* → Ru* + CH3C(CH)CHC(CH2)CH3*", "values": "as above"}, {"step": "CH3C(CH)CHC(CH2)CH3* → CH3C(C)CHC(CH2)CH3* + H*", "times": "2", "values": "as above"}, {"step": "CH3C(C)CHC(CH2)CH3* → CH3C(C)CHC(CH)CH3* + H*", "times": "2", "values": "as above"}, {"step": "CH3C(C)CHC(CH)CH3* → CH3C(C)CHC(C)CH3* + H*", "times": "2", "values": "as above"}, {"step": "CH3C(C)CHC(C)CH3* → CH3C(C)CH* + CH3CC*", "times": "2", "values": "as above"}, {"step": "CH3C(C)CH* → CH3C(C)C* + H*", "times": "2", "values": "as above"}, {"step": "CH3CC* → CH3C* + C*", "times": "2", "values": "as above"}, {"step": "CH3C* → CH2C* + H*", "times": "2", "values": "as above"}, {"step": "CH2C* → CHC* + H*", "times": "2", "values": "as above"}, {"step": "Ru* → Ru(s)", "values": "as above"}, {"step": "CHC* → C2* + H*", "times": "3", "values": "as above"}, {"step": "C* + H* → CH*", "rev-vdW-DF2": [-0.05, 0.79, 4.9, 6.4, 7.5], "r²SCAN+rVV10": [0.04, 0.86, 4.2, 5.8, 7.0], "optB88-vdW": [-0.11, 0.79, 5.0, 6.4, 7.5], "RPBE": [-0.12, 0.78, 5.1, 6.6, 7.6], "bonds_at_the_saddle": "C–H 1.62 Å", "log10_prefactor": 13.4}, {"step": "CH* + C* → CHC*", "rev-vdW-DF2": [0.3, 1.35, -1.4, 1.1, 2.9], "r²SCAN+rVV10": [0.41, 1.48, -2.8, 0.0, 1.9], "optB88-vdW": [0.32, 1.36, -1.5, 1.1, 2.8], "RPBE": [0.26, 1.31, -0.9, 1.5, 3.2], "bonds_at_the_saddle": "C–C 2.12 Å", "log10_prefactor": 13.0}, {"step": "2 H* → H2*, with no saddle by assumption", "times": "8", "values": "as above"}, {"step": "H2* → H2(g)", "times": "8", "values": "as above"}]}, "by_thermodynamics": {"about": "Each reactant's most favourable overall reaction by itself or with the film, whatever its rate, among the calculated solids and this network's gases, by rev-vdW-DF2's free energy at 300 °C.", "Ru(dmpd)2": {"reaction": "Ru(dmpd)2(g) → Ru(s) + 17/2 C(s) + 11/2 CH4(g)", "electronic energy, and free energy at 200, 300 and 400 °C with each gas at 1 bar, in eV": {"rev-vdW-DF2": [-5.66, -8.75, -9.32, -9.88], "r²SCAN+rVV10": [-5.77, -8.85, -9.43, -9.98], "optB88-vdW": [-5.76, -8.85, -9.42, -9.97], "RPBE": [-5.35, -8.43, -9.01, -9.56]}, "agreement": "The functionals agree on the sign at 300 °C, where they differ by up to 0.42 eV, or 5% of its mean size."}, "NH3": {"reaction": "NH3(g) → 3/2 H2(g) + 1/2 N2(g)", "electronic energy, and free energy at 200, 300 and 400 °C with each gas at 1 bar, in eV": {"rev-vdW-DF2": [0.84, -0.01, -0.12, -0.24], "r²SCAN+rVV10": [0.99, 0.14, 0.03, -0.09], "optB88-vdW": [0.77, -0.08, -0.19, -0.31], "RPBE": [0.8, -0.05, -0.16, -0.28]}, "agreement": "The functionals disagree on the sign at 300 °C, where they differ by up to 0.22 eV, or 176% of its mean size."}}, "decomposition_in_the_gas": {"method": "Single points in Gaussian bases in our DFT code, on PBE0-D3(BJ) structures, for the single steps that a search with the learned potential OrbMol-v2 found likeliest. Saddles have transition-state theory's rates, and bonds that break without one a ceiling, from rejoining at every collision. The rates are for 10 Pa of the vapour in 100 Pa of N2, and are forward ones alone, so less is lost where the products rejoin. Surfaces, chains and routes of several steps aren't counted, and can be far faster. Against 5 measured rates of silanes' and aluminium alkyls' eliminations at high pressure, the rates were off by a mean factor of 18.1 in ωB97M-V, 19.8 in PBE0-D3(BJ) and 86.0 in r²SCAN-D4. As free-energy barriers, in ωB97M-V, 8 differences between them of over 0.2 eV (0.68 on average) were 29% off, and 100% had the right sign. So ωB97M-V missed our pass mark (tenfold, with differences under 50% off and 85% right in sign). No transition metal's rate was checked, nor the slowing at low pressure. These rates aren't in the simulation.", "Ru(dmpd)2": {"fastest_at_400_°C": "Ru(dmpd)2 → Ru(CH3C(CH2)CHC(CH2)CH2) + Hdmpd", "log10 of a ceiling on the calculated channels' forward rate per second at 200, 300 and 400 °C": {"ωB97M-V": [-21.6, -14.0, -8.7], "PBE0-D3(BJ)": [-21.3, -13.8, -8.5], "r²SCAN-D4": [-21.9, -14.2, -8.9], "ωB97M(2)": [-26.0, -18.2, -12.5], "CCSD(T)": [-24.2, -16.2, -10.5]}}, "NH3": {"fastest_at_400_°C": "NH3 → NH2 + H", "log10 of a ceiling on the calculated channels' forward rate per second at 200, 300 and 400 °C": {"ωB97M-V": [-38.2, -29.6, -23.6], "PBE0-D3(BJ)": [-36.8, -28.6, -22.7], "r²SCAN-D4": [-36.3, -28.1, -22.3], "ωB97M(2)": [-38.4, -29.8, -23.8], "CCSD(T)": [-37.9, -29.4, -23.5]}}}}, "simulated_growth": {"about": "Simulated every 25 °C. Growth is the metal's atoms a nm² in the last cycle, and counts from 0.15. It's unlimited, as in chemical vapour deposition, if it's over 30 or if a dose of the precursor by itself still deposits over a quarter as much after 200 to 1,900 s of it, on the shared steps, which lack any traps or routes that this cycle's add. That deposit may then still be changing, by tenfold or more. What one reactant deposits otherwise is named at about that share, and etching is a net loss of the metal. Such rates assume an endless supply of gas. Self-limited growth needn't be saturated, since the cycle may clear the residues that stop a reactant by itself. A window is where growth is self-limited, the metal's share of the deposit is within 9 at.% of the film's, the precursor doesn't go on depositing with its residues, and no foreign solid is named. One is named only if it's favoured at the end of every dose (in unlimited growth, of the precursor's), among the elements and the incomplete set of compounds, nearly all binary, that were calculated. The face also has to hold over one atom a nm² of each of its foreign elements, even if only in whole ligands, so a solid may be favoured within a window too. Of several, the one that gains most for each of its atoms is named, though another may be more stable. Where the cycles swing, and no solid passes that test in all of them, one that passes it in over half of them is named. All four functionals put every checked deposition from a halide, a carbonyl or RuO4 too far uphill, by about half of its enthalpy's mean size, so a lack of growth, or etching, may be false even where they agree.", "doubt": "The precursor's carbon has no sink in the model's main runs, so any that stays shuts the face, and limits the growth by assumption. A lack of deposition by the precursor alone, or a window's upper end, is therefore no sign that it's stable. In the other limit, if its carbon can also become graphite with no barrier, which may be too easy, the precursor alone first goes on depositing at 200 °C in rev-vdW-DF2. Only bare C atoms and chains become graphite, so any other fragments can jam the face, and delay that by over 100 K. At 350 °C in rev-vdW-DF2; 400 °C in r²SCAN+rVV10 the cycles don't settle, but swing, and their mean is given. Such swings need the model's uniform layer, and may not be real. Whether rev-vdW-DF2 has a window rests on which adsorbates are assumed to crowd each other.", "rev-vdW-DF2": {"outcomes": {"50 to 325 °C": "no growth of Ru, with solid C favoured", "350 to 375 °C": "self-limited growth, with solid C favoured", "400 to 650 °C": "self-limited growth"}, "°C": [100, 150, 200, 250, 300, 350, 400], "Ru in a cycle": [0, 0, 0, 0, 0.014, 0.25, 1.0], "Ru from the precursor alone, with no sink for its carbon": [0, 0, 0, 0, 0, 0, 0], "Ru from the precursor alone, if its residues can form solids, and its carbon graphite, with no barrier": [0, 0, 1.3, 1.7, 190, 1700, 8800], "where_the_layer_swings_from_cycle_to_cycle_so_that_the_last_ones'_mean_is_given": "350 °C", "C left in broken ligands by its first dose": [18, 18, 17, 17, 17, 16, 14], "at_325_°C_where_the_cycles_give_no_growth": {"left_on_each_nm2": {"N*": 6.8, "C2*": 2.5, "CH3C(C)C*": 1.3, "CHC*": 1.0}, "most_limiting_step": "C* + N* → CN*, in the dose and purge of NH3. Its barrier on the bare face is 2.32 eV. Made ten times faster both ways, it raises the growth a few cycles later from 0.061 to 0.39, the most of 17 tried that pile up no residue. Over the last 20 of 200 more cycles the mean growth is 0.38 with that haste, and 0.061 without."}}, "r²SCAN+rVV10": {"outcomes": {"50 to 375 °C": "no growth of Ru, with solid C favoured", "400 °C": "self-limited growth, with solid C favoured", "425 to 650 °C": "self-limited growth"}, "°C": [100, 150, 200, 250, 300, 350, 400], "Ru in a cycle": [0, 0, 0, 0, 0, 0.03, 0.38], "Ru from the precursor alone, with no sink for its carbon": [0, 0, 0, 0, 0, 0, 0], "Ru from the precursor alone, if its residues can form solids, and its carbon graphite, with no barrier": [0, 0, 0, 1.4, 1.8, 120, 2100], "where_the_layer_swings_from_cycle_to_cycle_so_that_the_last_ones'_mean_is_given": "400 °C", "C left in broken ligands by its first dose": [18, 18, 17, 17, 17, 17, 16], "at_375_°C_where_the_cycles_give_no_growth": {"left_on_each_nm2": {"N*": 6.5, "C2*": 4.0, "CHC*": 0.92, "C*": 0.66}}}, "optB88-vdW": {"outcomes": {"50 to 325 °C": "no growth of Ru, with solid C favoured", "350 to 375 °C": "self-limited growth, with solid C favoured", "400 to 650 °C": "self-limited growth"}, "°C": [100, 150, 200, 250, 300, 350, 400], "Ru in a cycle": [0, 0, 0, 0, 0.016, 0.26, 1.1], "Ru from the precursor alone, with no sink for its carbon": [0, 0, 0, 0, 0, 0, 0], "Ru from the precursor alone, if its residues can form solids, and its carbon graphite, with no barrier": [0, 0, 1.1, 6.4, 69, 420, 2000], "where_the_layer_swings_from_cycle_to_cycle_so_that_the_last_ones'_mean_is_given": "350 °C", "C left in broken ligands by its first dose": [18, 18, 17, 17, 17, 15, 13], "at_325_°C_where_the_cycles_give_no_growth": {"left_on_each_nm2": {"N*": 6.5, "C2*": 3.0, "CH3C(C)C*": 1.3, "CHC*": 0.75}, "most_limiting_step": "C* + N* → CN*, in the dose and purge of NH3. Its barrier on the bare face is 2.32 eV. Made ten times faster both ways, it raises the growth a few cycles later from 0.074 to 0.37, the most of 18 tried that pile up no residue. Over the last 20 of 200 more cycles the mean growth is 0.36 with that haste, and 0.074 without."}}, "RPBE": {"outcomes": {"50 to 650 °C": "no growth of Ru"}, "°C": [100, 150, 200, 250, 300, 350, 400], "Ru in a cycle": [0, 0, 0, 0, 0, 0, 0], "Ru from the precursor alone, with no sink for its carbon": [0, 0, 0, 0, 0, 0, 0], "Ru from the precursor alone, if its residues can form solids, and its carbon graphite, with no barrier": [0, 0, 0, 0, 0, 0, 0], "C left in broken ligands by its first dose": [0, 0, 0, 0, 0, 0, 0], "at_400_°C_where_the_cycles_give_no_growth": {"left_on_each_nm2": {"N*": 4.1}, "most_limiting_step": "Ru(dmpd)2* → Ru(CH3C(CH)CHC(CH2)CH3)(dmpd)* + H*, in the dose and purge of Ru(dmpd)2. Its barrier on the bare face is 0.35 eV. Made ten times faster both ways, it raises the growth a few cycles later from 2.7e-08 to 2.2e-07, the most of 27 tried that pile up no residue. Over the last 20 of 200 more cycles the mean growth is 2.2e-07 with that haste, and 2.7e-08 without."}}, "rev-vdW-DF2, if every adsorbate crowds every other": {"50 to 600 °C": "no growth of Ru, with solid C favoured", "625 to 650 °C": "self-limited growth"}}, "one_simulated_cycle": {"about": "Cycle 4 of rev-vdW-DF2's simulation at 400 °C, on each nm². Only the largest amounts are given.", "doses": [{"dose": "Ru(dmpd)2", "gases_given_off_less_taken_up": {"H2(g)": 7.9, "HCN(g)": 5.3, "Ru(dmpd)2(g)": -1.0, "C2H2(g)": 0.066, "N2(g)": 0.0073}, "left_after_its_purge": {"C2*": 5.3, "N*": 5.3, "CH3C(C)C*": 0.33, "CHC*": 0.29, "CH*": 0.21, "C*": 0.082}}, {"dose": "NH3", "gases_given_off_less_taken_up": {"H2(g)": 19, "NH3(g)": -15, "HCN(g)": 9.0, "N2(g)": 0.4, "C2H2(g)": 0.024}, "left_after_its_purge": {"N*": 6.8, "CN*": 3.8}}]}, "simulated_window_up_to_400_°C": {"rev-vdW-DF2": "400 °C", "r²SCAN+rVV10": "none", "optB88-vdW": "400 °C", "RPBE": "none", "agreement": "The functionals disagree on whether there is one.", "rev-vdW-DF2, if every adsorbate crowds every other": "none", "what the precursor's own deposition leaves of each window if its carbon can also become graphite with no barrier": {"rev-vdW-DF2": "none", "optB88-vdW": "none"}, "caveat": "Within rev-vdW-DF2's window, a long dose of the precursor by itself favours solid C. It might go on decomposing on that solid, which the model can't show, so a real window may end far lower.", "solids_within_a_cycle": "At 400 °C rev-vdW-DF2 favours solid C after Ru(dmpd)2, by 1.06 eV an atom. The model keeps such atoms on top, for another dose to remove, so a real film may be less pure, or that solid.", "self-limited growth, without the window's other conditions": {"rev-vdW-DF2": "350 to 400 °C", "r²SCAN+rVV10": "400 °C", "optB88-vdW": "350 to 400 °C", "RPBE": "none"}}}